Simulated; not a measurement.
{"formula": "Fe3ZnC", "space_group": "R-3m", "property": "relaxed structure and formation energy", "method": {"name": "r²SCAN", "program": "dft", "known_error": "On magnetic metals in our tests, it missed measured formation enthalpies by 0.08 eV per atom and volumes by 2% on average."}, "notes": ["A learned potential took the relaxation's first steps, and DFT finished it. No distortion of lower symmetry was looked for, except any that an order of spins or orbitals brings, so the crystal may be unstable against one.", "The hull is built from a list of measured and predicted phases of these elements, in the same method. Most of those were relaxed by a learned potential and then loosely by DFT, which in a few left the potential's cell as it was.", "In our tests the cohesive energies of 22 transition metals missed by 0.4 eV per atom on average, and a compound carries its elements' errors in proportion.", "The states at the Fermi level are averaged over about 0.1 eV.", "Our list of phases has no other structure of this formula, so none was compared.", "r²SCAN puts the magnetic metals Cr, Fe and Co too low in energy beside many of their compounds, so one that has been made can seem unstable, most of all where that element is among its competing phases. In our tests, the formation energies of CoSb, Co₂P, Zr₂Co, HfCo₂, FeGe, FeSi and Cr₃Si lay about 0.1 to 0.2 eV per atom above measured ones, but those of Pt's alloys with Cr or Fe (CrPt₃, FePt, FePt₃ and Fe₃Pt) lay about as far below.", "r²SCAN can give a metal moments that are too large, or that the real one lacks, and can choose the wrong order."], "values": {"formation_energy_eV_per_atom": 0.088, "energy_above_hull_meV_per_atom": 97, "cohesive_energy_eV_per_atom": 4.53, "band_gap_eV": 0.0, "states_at_fermi_level_per_eV_per_atom": 0.34, "unenhanced_sommerfeld_coefficient_mJ_per_K2_per_mol_of_atoms": 0.79, "density_g_per_cm3": 7.18, "volume_Å3_per_atom": 11.33, "magnetic_order": "antiferromagnetic", "kind_of_order_is_decided_in_this_method": true, "net_moment_μB_per_formula_unit": 0.0, "dimensions_of_bonding": 3, "is_polar": false, "nearest_neighbours_Å": {"Fe–C": 1.92, "Fe–Zn": 2.65}, "neighbours": {"Fe": "2 C at 1.92 Å (180° apart), 8 Fe (4 at 2.65 and 4 at 2.79 Å) and 4 Zn (2 at 2.65 and 2 at 2.79 Å)", "Zn": "12 Fe (6 at 2.65 and 6 at 2.79 Å) [cuboctahedron]", "C": "6 Fe at 1.92 Å [CFe₆ octahedron]"}, "shortest_distances_of_other_pairs_Å": {"Zn–Zn": 3.85}, "lowest_mixture_of_other_formulas": [{"formula": "Fe", "share_of_atoms": 0.511}, {"formula": "Fe4Zn9", "space_group": "I-43m", "share_of_atoms": 0.289, "formation_energy_eV_per_atom": -0.031, "structure_is_from": "the Materials Project"}, {"formula": "C", "share_of_atoms": 0.2}], "energy_above_that_mixture_meV_per_atom": 97}, "structure": {"cell": {"a": 5.298, "c": 6.99}, "sites": [["Fe", "9d", 0.5, 0, 0.5], ["Zn", "3b", 0, 0, 0.5], ["C", "3a", 0, 0, 0]], "relaxed_in": "r²SCAN", "before_relaxation": {"source": "a calculated one from the Materials Project", "space_group": "Pm-3m", "cell": {"a": 3.773}, "sites": [["Fe", "3c", 0, 0.5, 0.5], ["Zn", "1a", 0, 0, 0], ["C", "1b", 0.5, 0.5, 0.5]]}}, "notes_on_the_results": {"notes": ["The crystal's relaxation began in space group Pm-3m with 5 atoms in the primitive cell, and didn't keep that symmetry.", "The formation energy is relative to ferromagnetic bcc Fe, hcp Zn and graphite."]}, "run_times": {"relaxation_and_ground_state": ["r²SCAN single point, 16 runs: from 2 s (5 atoms, 864 k-points, light settings) to 3.4 min (5 atoms, 864 k-points, spin-polarised, light settings) on 4 vCPUs, summing to 12 min.", "r²SCAN single point (10 atoms, 800 k-points, spin-polarised): 17 s on 16 vCPUs (AMD EPYC).", "r²SCAN relaxation (5 atoms, 686 k-points, spin-polarised, 7 steps): 21 s on 4 vCPUs (AMD EPYC).", "r²SCAN relaxation (10 atoms, 7×7×7 k-mesh, spin-polarised, 9 steps): 35 s on 16 vCPUs (AMD EPYC).", "r²SCAN single point with band energies (10 atoms, 800 k-points, bands at 209 k-points, spin-polarised): 18 s on 16 vCPUs (AMD EPYC).", "Together these used 68 vCPU-minutes."]}}